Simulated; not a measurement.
{"formula": "RbNaPuBr6", "space_group": "P-31c", "property": "refractive index and optical absorption", "method": {"name": "r²SCAN+rVV10 by independent particles, moved to HSE06's gap, without excitons, local fields, phonons or spin–orbit coupling", "program": "dft", "known_error": "We have no test on magnets, and in our tests on 54 other crystals with direct gaps over 1.2 eV, it missed the refractive index measured below the gap by 3% on average."}, "notes": ["Spin–orbit coupling, which is left out, splits a partly filled f shell, and may change the gap and this spectrum markedly.", "The onsets share the error of HSE06's gap. We have no test on such magnets, and in our tests on four magnetic dioxides of actinides HSE06 missed the measured gap by 0.3 eV on average.", "The remaining notes are on the crystal's structure and ground state.", "A partly filled 5f shell has several states in r²SCAN, and a calculation can end in one that is up to 0.1 eV per atom above the lowest, with another gap and another ranking of the magnetic orders.", "r²SCAN puts the filled 5f levels of plutonium too high and the empty ones too low, so the real gap may be much wider than r²SCAN's, as it was by 1.5 to 2 eV in our tests of three dioxides.", "r²SCAN+rVV10 can choose the wrong magnetic order, or give one to a crystal that really has none."], "caution": "Some of these results are doubtful; see the notes after them.", "values": {"refractive_index_at_long_wavelengths": 1.78, "electronic_permittivity": 3.16, "refractive_index_at_589_nm": 1.86, "refractive_index_at_589_nm_by_polarisation": {"across c": 1.88, "along c": 1.84}, "birefringence_at_long_wavelengths": 0.041, "birefringence_at_589_nm": 0.078, "abbe_number": null, "onset_of_direct_absorption_at_1_per_μm_eV": 2.33, "onset_above_band_gap_eV": 0.07, "onset_of_direct_absorption_at_10_per_μm_eV": 3.02, "direct_absorption_at_589_nm_per_μm": 0, "efficiency_of_an_ideal_solar_cell_0.5_μm_thick_by_direct_absorption_percent": 12.5}, "structure": {"cell": {"a": 7.456, "c": 13.932}, "sites": [["Rb", "2b", 0, 0, 0], ["Na", "2c", "1/3", "2/3", 0.25], ["Pu", "2d", "2/3", "1/3", 0.25], ["Br", "12i", 0.017, 0.3812, 0.6352]], "relaxed_in": "r²SCAN+rVV10", "starting_structure": "a calculated one from the Alexandria database"}, "ground_state": {"method": "r²SCAN+rVV10", "program": "dft", "energy_above_hull_meV_per_atom": 27, "magnetic_order": "ferromagnetic", "kind_of_order_is_decided_in_this_method": false}, "notes_on_the_results": {"notes": ["Every transition is moved up by 1.22 eV, which makes the least direct gap 2.28 eV, as in HSE06. That is also its band gap, to within 0.02 eV.", "The transition across r²SCAN+rVV10's least direct gap, at Γ, is forbidden or nearly so: its Kane energy 2|p|²/m is under 0.01 eV. No transition at that point up to 3.0 eV higher has a mean Kane energy of 1 eV.", "Some polarisation reaches 1 per μm at 2.32 eV, and at 2.65 eV all of them do, a spread of 0.34 eV. By axis, it is first reached at 2.33 eV across c and 2.59 eV along c. In between, the strongest absorption falls back to 1.4 per μm, at 2.46 eV.", "Up to 9 eV, the mean ε₂, smoothed by 0.1 eV, has peaks of 1.1 at 3.1 eV, 1.8 at 4.9 eV, 3.3 at 6.4 eV and 2.9 at 7.7 eV.", "The mean index rises by 0.0909 from 656 to 486 nm, for an Abbe number of 9.5, which doesn't count, since the crystal absorbs at or near those wavelengths.", "Sunlight (AM1.5G) offers 9.5 mA/cm² above the band gap of 2.27 eV, of which a film 500 nm thick on a mirror, with no reflection at its front, absorbs 7.0. With only the radiative loss of a perfect absorber with that gap, a film's efficiency would be 12.5%. That is as uncertain as the absorption near the edge.", "The shift exceeds the gap that it corrects, so the strength of the absorption near the edge is uncertain. Where that absorption is strong, the index is uncertain too, even at long wavelengths. In a magnet one shift for all transitions is crude, and those within an ion's own shell, which colour many such crystals, are missing. Its magnetic order, with its orbitals, has less symmetry than the given structure, and so adds to any difference between polarisations. Domains, or warmth, would average that part out. With Pu, spin–orbit coupling could lower the edge by anything from almost nothing to about 1.2 eV, and no value from this spectrum is corrected for that. If p, d or f levels of Pu form a band edge, spin–orbit coupling mixes them, which can brighten a weak or forbidden transition, though not one that parity forbids, and can shrink the spread between polarisations. r²SCAN+rVV10 misplaces the f levels of Pu, so the transitions from or to them are unreliable.", "The order of its spins splits polarisations that the given structure makes alike, so the spread of the onsets is unsure, and the birefringence may owe something to that order.", "The remaining notes are on the crystal's structure and ground state.", "The ground state's moments on plutonium are the spins alone, without the orbital moments that spin–orbit coupling brings. The real moments on plutonium, and their order, may be quite different, or they may vanish.", "The magnetic order is undecided, since the lowest states are too close to rank with confidence.", "A distortion to a lower symmetry strains the crystal by up to 1.5% and shifts atoms by up to 0.06 Å, which is averaged out in the structure that is given."]}, "run_times": {"this_property": ["HSE06 single point with band energies, 2 runs (18 atoms, 12 k-points, bands at 3 k-points, spin-polarised): 8.5 to 44 min each on 32 vCPUs (Intel Xeon).", "PBEsol+U single point, with its SCF unconverged (18 atoms, 4 k-points, spin-polarised): 1.7 min on 4 vCPUs (Intel Xeon).", "PBEsol+U single point, 2 runs (18 atoms, 4 k-points, spin-polarised): 32 to 83 s each on 4 vCPUs (Intel Xeon).", "PBEsol+U search for the lowest filling of the orbitals (18 atoms, 4 k-points, spin-polarised, light settings): 6.0 min on 4 vCPUs (Intel Xeon).", "r²SCAN+rVV10 single point with independent-particle optics, 2 runs (18 atoms, 60 k-points, spin-polarised): 2.5 min (1 k-point for the optics, 55 empty bands) and 29 min (137 empty bands, k·p interpolation between the k-points) on 16 vCPUs (Intel Xeon).", "Together these used 37 vCPU-hours."]}}